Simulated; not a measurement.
{"series": "Guests making the same hops into vacancies of amorphous TiSi, in which only the guest changes", "guest": "Y", "host": "amorphous TiSi", "what": "One Y atom on a site of Ti, hopping into a vacancy of that site's element beside it. A real glass needn't diffuse by vacancies, which can close up, above all when it's warm.", "method": "Plane-wave PAW DFT in our DFT code, in neutral cells at the host's own lattice, with a Gaussian smearing of 0.1 eV and no vibrational terms. r²SCAN relaxed the atoms to about 0.025 eV/Å, and ran climbing-image elastic bands to 0.06, at the one k-point (¼, ¼, ¼) and without the program's default test that a top has only one unstable direction. Its energies are single points with a search for lower electronic states, on a shifted 2×2×2 mesh, with a smooth cutoff centred on 510 eV, and are extrapolated to no smearing. PBEsol and RPBE have the same structures, scaled to the host's volume in that functional, with no relaxation or search of their own, so a very low barrier can come out negative. They start from r²SCAN's state, or for a foreign guest from V to Ni afresh, with a moment on it.", "search": "The learned potential PET-MAD-S 1.6 tried 24 random vacancies, each with up to three of its nearest like atoms. 23 stayed open at both ends of a hop with a barrier, and each took its easiest such hop. r²SCAN ran 12 of them for the host's own atom, and these are among those that it confirmed. So they aren't a fair sample of all its sites, and probably favour that atom over a guest. A guest starts from that atom's band. The potential also relaxed three bowed paths for it, and r²SCAN ran the lowest that went another way, if that was about as low. Other neighbours' hops, and the vacancy's way back round the guest, weren't tried.", "definitions": "The substitution energy is that of exchanging a host atom for the guest, with both elements as reservoirs. It and the binding count from any lower state to which the host relaxed once its atom was put back (host_settled_by_eV). A vacancy's formation energy is against its own element too. The binding is positive where the guest makes the vacancy cheaper to form. The barrier is the path's top over its start. The activation over the host's own atom is the guest's barrier, less that atom's on the same hop and less the binding. An element's reference is its crystal, relaxed in each functional: hexagonal close-packed Y (μB an atom: 0.7 in r²SCAN, though the real metal is no magnet); hexagonal close-packed Ti. A rate is (kT/h) exp(−barrier/kT), with that prefactor assumed, for a guest that is already at the start. It ignores the hop back, and so is no rate of diffusion. Neighbours lie within 0.45 Å of the sum of the two covalent radii. Charges and volumes are Bader's, and are null where the program warned of unstable basins at or beside the guest, and for Be, whose charges proved erratic. Moments are Hirshfeld's, and in a host that is otherwise no magnet a small one on the cell alone may be an artefact. atoms_near lists those within 3.6 Å of the guest, by their x, y and z from it in Å. band is at the one k-point, and gives each image's distance of the guest from its start in Å, and its energy in eV. Of the other bands, an unfinished one was usually stopped as too high, so its top is no saddle, and one to no well ends under 0.05 eV below its top. band's_warnings are the program's own codes. estimated_change_at_a_relaxed_volume_eV comes from the pressures and the bulk modulus, and isn't included in any value.", "lab_check": "This sort of host hasn't been checked. In metallic glasses, changes between guests in the main method's mean activation over the host's own atom missed those in measured activation energies of diffusion by 105% of their size.", "known_errors": "Sites differ, and one guest's barriers in one host scatter by a median 60% of their mean. A missed path leaves a barrier too high. Twice as many bowed paths from another seed moved 48 barriers by a mean of 0.000 eV (0.0% of their mean size). Going from the one k-point to the mesh moved 1309 barriers of voids and vacancies by a mean of 0.05 eV (5% of their mean size), and a 3×3×3 mesh then moved 16 voids' barriers by a mean of 0.02 eV (1% of their mean size). VASP's r²SCAN, on the same structures, differed from 23 barriers by a mean of 0.005 eV (0.5% of their mean size). The test of a top's order left 13 voids' barriers unchanged, 12 of them in metallic glasses. Three more, in trial cells of nitrides, gave no comparison, as the repeat found a lower start. No larger cell was tried.", "the_host": {"cells": "3 periodic cells with no surface, chosen from four or five for a low energy and no strong Bragg peak, though so small a cell can be partly ordered or demixed. Learned potentials quenched them from the melt (NEP89, under 1 GPa, at about 2, 10 and 30 K/ps). The learned PET-MAD-S 1.6 annealed each briefly and kept whichever of 450 or more local disturbances, swaps of unlike atoms among them, lowered it, and r²SCAN relaxed it to about zero stress. Such a glass can still settle further, and a deposited film can be more porous, less pure or crystalline.", "atoms_in_a_cell": {"Si": 54, "Ti": 54}, "in_r²SCAN_without_spin": {"density_g_cm3": 4.21, "one_cell's_rough_bulk_modulus_GPa": 140, "states_at_the_Fermi_level_per_eV_and_atom": 0.58}}, "over_the_hops": {"on_Ti_sites": {"substitution_energy_eV": {"count": 4, "mean": {"r²SCAN": 0.64, "PBEsol": 0.55, "RPBE": 0.53}, "r²SCAN's_range": [-0.32, 1.07], "r²SCAN's_standard_error": 0.33, "methods'_agreement_beyond_0.05_eV": {"on_each_member's_sign": {"agree": 4, "disagree": 0}, "on_each_pair's_order": {"agree": 5, "disagree": 0, "too_close_to_tell": 1}}}, "binding_to_the_vacancy_eV": {"count": 3, "mean": {"r²SCAN": 0.54, "PBEsol": 0.51, "RPBE": 0.48}, "r²SCAN's_range": [0.49, 0.58], "r²SCAN's_standard_error": 0.03, "methods'_agreement_beyond_0.05_eV": {"on_each_member's_sign": {"agree": 3, "disagree": 0}, "on_each_pair's_order": {"agree": 0, "disagree": 0, "too_close_to_tell": 3}}}, "barrier_eV": {"count": 4, "mean": {"r²SCAN": 0.78, "PBEsol": 0.79, "RPBE": 0.71}, "r²SCAN's_range": [0.45, 1.03], "r²SCAN's_standard_error": 0.15, "methods'_agreement_beyond_0.05_eV": {"on_each_member's_sign": {"agree": 4, "disagree": 0}, "on_each_pair's_order": {"agree": 5, "disagree": 0, "too_close_to_tell": 1}}}, "activation_over_the_host's_own_atom_eV": {"count": 3, "mean": {"r²SCAN": -0.83, "PBEsol": -0.81, "RPBE": -0.76}, "r²SCAN's_range": [-1.03, -0.54], "r²SCAN's_standard_error": 0.15, "methods'_agreement_beyond_0.05_eV": {"on_each_member's_sign": {"agree": 3, "disagree": 0}, "on_each_pair's_order": {"agree": 2, "disagree": 0, "too_close_to_tell": 1}}}}}, "hops": [{"hop": 1, "cell": 1, "between_sites_of": "Ti", "barrier_eV": {"r²SCAN": 0.45, "PBEsol": 0.47, "RPBE": 0.38}, "end_over_start_eV": {"r²SCAN": -0.44, "PBEsol": -0.36, "RPBE": -0.41}, "substitution_energy_eV": {"r²SCAN": 0.77, "PBEsol": 0.64, "RPBE": 0.64}, "binding_to_the_vacancy_eV": {"r²SCAN": 0.58, "PBEsol": 0.52, "RPBE": 0.52}, "activation_over_the_host's_own_atom_eV": {"r²SCAN": -0.93, "PBEsol": -0.88, "RPBE": -0.85}, "barrier_of_the_host's_own_atom_eV": {"r²SCAN": 0.79, "PBEsol": 0.83, "RPBE": 0.7}, "vacancy's_formation_energy_with_no_guest_eV": {"r²SCAN": 2.57, "PBEsol": 2.69, "RPBE": 2.38}, "log10_of_the_hop's_rate_per_s": {"100 °C": {"r²SCAN": 6.8, "PBEsol": 6.5, "RPBE": 7.8, "spread": 1.3}, "400 °C": {"r²SCAN": 9.8, "PBEsol": 9.6, "RPBE": 10.3, "spread": 0.7}}, "in_r²SCAN": {"with_no_vacancy": {"distance_from_the_site_Å": 0.1, "neighbours": {"Si": {"count": 8, "shortest_Å": 2.84, "mean_Å": 2.97}, "Ti": {"count": 7, "shortest_Å": 2.9, "mean_Å": 3.12}}, "charge_e": 1.31, "volume_Å³": 14.6, "moment_μB": 0.0}, "at_the_start": {"neighbours": {"Si": {"count": 8, "shortest_Å": 2.83, "mean_Å": 3.0}, "Ti": {"count": 6, "shortest_Å": 2.91, "mean_Å": 3.18}}, "charge_e": 1.43, "volume_Å³": 15.1, "moment_μB": 0.0, "atoms_near": "Si 2.04 1.84 -0.68; Si 0.08 -2.84 -0.17; Si 1.77 -1.53 1.65; Ti -1.73 -1.64 -1.67; Si -1.19 1.58 2.14; Ti -0.26 1.99 -2.23; Ti 1.49 1.51 2.14; Si -1.99 -1.90 1.28; Si 0.13 -0.39 -3.06; Si -1.81 2.59 -0.21; Si -2.69 0.77 -1.61; Ti -0.41 -0.77 3.11; Ti -3.16 0.48 0.94"}, "at_the_top": {"neighbours": {"Si": {"count": 5, "shortest_Å": 2.65, "mean_Å": 2.81}, "Ti": {"count": 8, "shortest_Å": 3.16, "mean_Å": 3.49}}, "charge_e": 1.5, "volume_Å³": 15.9, "moment_μB": 0.0, "atoms_near": "Si 1.10 2.40 -0.21; Si 0.66 -1.38 2.27; Si -1.15 -2.54 0.36; Si -0.97 -0.09 -2.66; Si 1.36 -2.70 -0.01; Ti -1.35 2.25 -1.75; Ti 0.48 1.84 2.56; Ti -2.77 -1.21 -1.13; Ti 0.12 -2.39 -2.28; Si -2.02 1.88 2.28"}, "moving_most_across_the_top": "the guest", "at_the_end": {"neighbours": {"Si": {"count": 8, "shortest_Å": 2.67, "mean_Å": 2.94}, "Ti": {"count": 9, "shortest_Å": 2.97, "mean_Å": 3.37}}, "charge_e": 1.46, "volume_Å³": 14.5, "moment_μB": 0.0}, "jump_Å": 2.61, "neighbours_left_behind": 7, "other_atoms_that_moved_over_1_Å": [], "band": [[0.0, 0.0], [0.2, 0.04], [0.7, 0.25], [1.3, 0.45], [1.8, 0.27], [2.2, -0.06], [2.5, -0.35], [2.6, -0.44]], "moved_with_spin": false, "rise_in_the_cell's_pressure_from_start_to_top_GPa": 0.16, "estimated_change_at_a_relaxed_volume_eV": {"barrier": -0.01}}}, {"hop": 2, "cell": 1, "between_sites_of": "Ti", "no_binding": "Beside the vacancy the guest led to an arrangement that is lower for the host's own atom too, and that gain would count as binding.", "barrier_eV": {"r²SCAN": 1.03, "PBEsol": 0.98, "RPBE": 0.94}, "end_over_start_eV": {"r²SCAN": 0.64, "PBEsol": 0.82, "RPBE": 0.64}, "substitution_energy_eV": {"r²SCAN": 1.07, "PBEsol": 1.0, "RPBE": 0.92}, "barrier_of_the_host's_own_atom_eV": {"r²SCAN": 0.69, "PBEsol": 0.48, "RPBE": 0.59}, "vacancy's_formation_energy_with_no_guest_eV": {"r²SCAN": 2.22, "PBEsol": 2.21, "RPBE": 2.04}, "log10_of_the_hop's_rate_per_s": {"100 °C": {"r²SCAN": -1.0, "PBEsol": -0.4, "RPBE": 0.2, "spread": 1.2}, "400 °C": {"r²SCAN": 5.5, "PBEsol": 5.8, "RPBE": 6.1, "spread": 0.6}}, "in_r²SCAN": {"with_no_vacancy": {"distance_from_the_site_Å": 0.1, "neighbours": {"Si": {"count": 8, "shortest_Å": 2.68, "mean_Å": 2.8}, "Ti": {"count": 9, "shortest_Å": 3.03, "mean_Å": 3.44}}, "charge_e": 1.41, "volume_Å³": 13.6, "moment_μB": 0.0}, "at_the_start": {"neighbours": {"Si": {"count": 9, "shortest_Å": 2.73, "mean_Å": 2.93}, "Ti": {"count": 7, "shortest_Å": 3.11, "mean_Å": 3.48}}, "charge_e": 1.52, "volume_Å³": 14.4, "moment_μB": 0.0, "atoms_near": "Si 1.80 2.05 0.08; Si -1.49 0.99 2.12; Si -1.55 -2.23 0.76; Si 1.01 -0.61 -2.56; Si 0.98 -2.35 1.37; Si -1.30 -0.89 -2.44; Si -2.85 0.93 0.14; Si -0.27 2.31 -1.92; Ti -1.11 2.88 0.39; Ti 0.70 -2.83 -1.17; Ti 0.82 1.96 2.60; Si 1.76 -0.49 2.85; Ti -0.63 -1.17 3.20"}, "at_the_top": {"neighbours": {"Si": {"count": 7, "shortest_Å": 2.63, "mean_Å": 2.85}, "Ti": {"count": 6, "shortest_Å": 3.0, "mean_Å": 3.38}}, "charge_e": 1.46, "volume_Å³": 14.7, "moment_μB": 0.0, "atoms_near": "Si -0.24 2.60 -0.29; Si -0.81 -2.23 1.25; Si -0.77 -0.06 -2.62; Si 0.29 -0.22 2.83; Si 2.69 -0.89 0.89; Ti -1.05 -2.46 -1.37; Si 2.54 0.88 -1.41; Si 1.49 -2.55 -0.79; Ti 2.10 1.65 1.56; Ti -0.77 2.19 2.33; Ti 0.44 2.11 -2.81; Ti 1.41 -1.18 -3.03; Si -3.12 -1.63 0.44"}, "moving_most_across_the_top": "the guest", "at_the_end": {"neighbours": {"Si": {"count": 7, "shortest_Å": 2.71, "mean_Å": 2.83}, "Ti": {"count": 7, "shortest_Å": 2.99, "mean_Å": 3.42}}, "charge_e": 1.46, "volume_Å³": 14.8, "moment_μB": 0.0}, "jump_Å": 2.43, "neighbours_left_behind": 9, "other_atoms_that_moved_over_1_Å": ["Si 1.2", "Ti 1.1"], "band": [[0.0, 0.0], [0.1, 0.04], [0.2, 0.18], [0.3, 0.43], [0.6, 0.68], [1.0, 0.84], [1.3, 0.89], [1.7, 0.97], [2.0, 0.82], [2.3, 0.64], [2.4, 0.61]], "moved_with_spin": false, "rise_in_the_cell's_pressure_from_start_to_top_GPa": 0.07, "estimated_change_at_a_relaxed_volume_eV": {"barrier": 0.0}}}, {"hop": 3, "cell": 2, "between_sites_of": "Ti", "barrier_eV": {"r²SCAN": 0.6, "PBEsol": 0.65, "RPBE": 0.58}, "end_over_start_eV": {"r²SCAN": 0.42, "PBEsol": 0.58, "RPBE": 0.39}, "substitution_energy_eV": {"r²SCAN": 1.02, "PBEsol": 0.89, "RPBE": 0.89}, "binding_to_the_vacancy_eV": {"r²SCAN": 0.55, "PBEsol": 0.52, "RPBE": 0.48}, "activation_over_the_host's_own_atom_eV": {"r²SCAN": -1.03, "PBEsol": -0.92, "RPBE": -0.91}, "barrier_of_the_host's_own_atom_eV": {"r²SCAN": 1.09, "PBEsol": 1.05, "RPBE": 1.0}, "vacancy's_formation_energy_with_no_guest_eV": {"r²SCAN": 1.97, "PBEsol": 2.03, "RPBE": 1.84}, "log10_of_the_hop's_rate_per_s": {"100 °C": {"r²SCAN": 4.8, "PBEsol": 4.1, "RPBE": 5.1, "spread": 1.0}, "400 °C": {"r²SCAN": 8.6, "PBEsol": 8.3, "RPBE": 8.8, "spread": 0.5}}, "in_r²SCAN": {"with_no_vacancy": {"distance_from_the_site_Å": 0.2, "neighbours": {"Si": {"count": 7, "shortest_Å": 2.68, "mean_Å": 2.93}, "Ti": {"count": 8, "shortest_Å": 2.88, "mean_Å": 3.12}}, "charge_e": 1.36, "volume_Å³": 14.2, "moment_μB": 0.0}, "at_the_start": {"neighbours": {"Si": {"count": 8, "shortest_Å": 2.73, "mean_Å": 3.01}, "Ti": {"count": 7, "shortest_Å": 2.87, "mean_Å": 3.22}}, "charge_e": 1.45, "volume_Å³": 14.6, "moment_μB": 0.1, "cell's_moment_μB": 0.5, "atoms_near": "Si 2.15 0.45 -1.63; Si -1.32 -1.23 -2.13; Si -1.51 -0.68 2.34; Ti 1.04 0.48 2.64; Si 2.37 1.58 0.53; Ti -2.88 -0.37 -0.17; Si -2.11 2.03 0.16; Si -1.23 1.94 -2.02; Ti 2.89 -1.05 0.48; Ti 1.26 -1.86 -2.27; Si 1.26 -3.09 0.27; Ti 0.27 3.20 0.97; Si 1.41 -1.98 2.41; Ti 0.21 0.45 -3.38; Si -1.11 1.94 2.69"}, "at_the_top": {"neighbours": {"Si": {"count": 7, "shortest_Å": 2.75, "mean_Å": 2.97}, "Ti": {"count": 6, "shortest_Å": 2.83, "mean_Å": 3.27}}, "charge_e": 1.46, "volume_Å³": 15.4, "moment_μB": 0.0, "atoms_near": "Si -1.17 0.82 2.35; Si -0.98 0.03 -2.57; Si 1.82 -2.08 0.00; Ti -2.53 1.03 -0.74; Si 1.85 -0.80 2.13; Si -0.63 -2.95 -0.04; Ti 1.59 -0.67 -2.57; Ti 1.33 1.69 2.25; Ti 3.22 0.17 0.20; Si 2.23 1.59 -1.79; Si -2.83 -1.63 -0.40"}, "moving_most_across_the_top": "the guest", "at_the_end": {"neighbours": {"Si": {"count": 7, "shortest_Å": 2.7, "mean_Å": 2.85}, "Ti": {"count": 8, "shortest_Å": 2.87, "mean_Å": 3.47}}, "charge_e": 1.41, "volume_Å³": 15.1, "moment_μB": 0.0}, "jump_Å": 2.21, "neighbours_left_behind": 7, "other_atoms_that_moved_over_1_Å": [], "band": [[0.0, 0.0], [0.3, 0.16], [0.8, 0.46], [1.4, 0.57], [1.8, 0.51], [2.0, 0.41], [2.2, 0.36]], "moved_with_spin": false, "rise_in_the_cell's_pressure_from_start_to_top_GPa": 0.26, "estimated_change_at_a_relaxed_volume_eV": {"barrier": -0.01}}}, {"hop": 4, "cell": 3, "between_sites_of": "Ti", "doubts": ["Some of these results are doubtful; see the notes after them."], "barrier_eV": {"r²SCAN": 1.03, "PBEsol": 1.05, "RPBE": 0.96}, "end_over_start_eV": {"r²SCAN": 1.03, "PBEsol": 1.06, "RPBE": 0.95}, "substitution_energy_eV": {"r²SCAN": -0.32, "PBEsol": -0.32, "RPBE": -0.31}, "binding_to_the_vacancy_eV": {"r²SCAN": 0.49, "PBEsol": 0.5, "RPBE": 0.45}, "activation_over_the_host's_own_atom_eV": {"r²SCAN": -0.54, "PBEsol": -0.63, "RPBE": -0.51}, "barrier_of_the_host's_own_atom_eV": {"r²SCAN": 1.08, "PBEsol": 1.18, "RPBE": 1.02}, "vacancy's_formation_energy_with_no_guest_eV": {"r²SCAN": 2.47, "PBEsol": 2.56, "RPBE": 2.29}, "log10_of_the_hop's_rate_per_s": {"100 °C": {"r²SCAN": -1.1, "PBEsol": -1.3, "RPBE": -0.1, "spread": 1.2}, "400 °C": {"r²SCAN": 5.4, "PBEsol": 5.3, "RPBE": 6.0, "spread": 0.7}}, "in_r²SCAN": {"with_no_vacancy": {"distance_from_the_site_Å": 0.2, "neighbours": {"Si": {"count": 8, "shortest_Å": 2.81, "mean_Å": 2.94}, "Ti": {"count": 8, "shortest_Å": 2.96, "mean_Å": 3.42}}, "charge_e": 1.51, "volume_Å³": 14.7, "moment_μB": 0.0}, "at_the_start": {"neighbours": {"Si": {"count": 8, "shortest_Å": 2.83, "mean_Å": 2.97}, "Ti": {"count": 7, "shortest_Å": 3.28, "mean_Å": 3.53}}, "charge_e": 1.6, "volume_Å³": 15.4, "moment_μB": 0.0}, "at_the_top": {"neighbours": {"Si": {"count": 6, "shortest_Å": 2.7, "mean_Å": 2.88}, "Ti": {"count": 6, "shortest_Å": 3.22, "mean_Å": 3.41}}, "charge_e": 1.57, "volume_Å³": 15.9, "moment_μB": 0.0, "atoms_near": "Si 2.63 -0.39 0.47; Si -2.60 -0.67 -0.55; Si -2.07 1.95 -0.69; Si 1.44 0.74 -2.46; Si 0.01 2.96 0.22; Si -0.93 0.82 2.74; Ti 2.40 2.12 -0.33; Ti 1.28 -0.59 2.95; Ti -2.05 -1.49 2.07; Ti -1.36 0.29 -2.99; Ti -0.09 2.69 -2.28"}, "moving_most_across_the_top": "the guest", "at_the_end": {"neighbours": {"Si": {"count": 6, "shortest_Å": 2.71, "mean_Å": 2.85}, "Ti": {"count": 7, "shortest_Å": 3.18, "mean_Å": 3.44}}, "charge_e": 1.55, "volume_Å³": 15.8, "moment_μB": 0.0}, "jump_Å": 1.99, "neighbours_left_behind": 9, "other_atoms_that_moved_over_1_Å": [], "band": [[0.0, 0.0], [0.0, 0.02], [0.1, 0.13], [0.2, 0.23], [0.5, 0.45], [0.8, 0.76], [1.0, 0.89], [1.3, 1.06], [1.6, 1.15], [1.9], [2.0]], "moved_with_spin": false, "rise_in_the_cell's_pressure_from_start_to_top_GPa": 0.34, "estimated_change_at_a_relaxed_volume_eV": {"barrier": -0.02}}, "notes_on_the_results": {"doubts": ["The end lies under 0.05 eV below the top, on the band or in the single points, so the guest may fall straight back."]}}], "run_times": ["r²SCAN relaxations and elastic bands in our DFT code, for a hop into a vacancy, 4 runs (107 atoms): 23 to 32 s each on one H200.", "searches for lower electronic states, and single points in r²SCAN, PBEsol and RPBE, in our DFT code, 6 runs (107 to 108 atoms): 31 to 106 s each on one H200.", "a search for paths on the learned potential PET-MAD-S 1.6, 4 runs (107 atoms): 540 to 751 s each on 4 vCPUs (Intel Xeon).", "r²SCAN relaxations and elastic bands in our DFT code, for a hop into a vacancy, 4 runs (107 atoms): 21 to 29 s each on one H100.", "searches for lower electronic states, and single points in r²SCAN, PBEsol and RPBE, in our DFT code, 9 runs (107 to 108 atoms): 31 to 133 s each on one H100.", "r²SCAN relaxations in our DFT code, of a guest on the host's site, 4 runs (108 atoms): 135 to 180 s each on 8 vCPUs (AMD EPYC 9755, Intel Xeon).", "r²SCAN relaxation of an element's crystal in our DFT code, 2 runs (2 atoms): 12 to 22 s each on 8 vCPUs (AMD EPYC).", "PBEsol relaxation of an element's crystal in our DFT code, 2 runs (2 atoms): 8 to 14 s each on 8 vCPUs (AMD EPYC).", "RPBE relaxation of an element's crystal in our DFT code, 2 runs (2 atoms): 8 to 13 s each on 8 vCPUs (AMD EPYC)."]}